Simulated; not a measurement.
{"material": "amorphous HfSiO₄", "defect": "Fe in place of Hf", "method": "These results are calculated by density functional theory, in the hybrid HSE06 unless a key names another functional. The film is modelled by 6 periodic cells, with no surface, which were chosen from 8 for a low energy, a wide gap and few dangling bonds. First the learned potential PET-MAD-S 1.6 quenched them from the melt at about 70 K/ps, with springs to keep hot anions from pairing. r²SCAN then aged each by keeping whichever of over 100 local disturbances lowered it, and r²SCAN+rVV10 relaxed it to zero stress. Plain r²SCAN then relaxed its atoms once more. Each site is a random Hf atom of a cell. The film only relaxes about the defect, and isn't melted or annealed with it, so an impurity that was there during growth may be bonded otherwise. Our plane-wave PAW DFT code relaxed each charge at fixed volume and spin, first in r²SCAN (500 eV) from distorted starts and from the neighbouring charges' structures, and then in HSE06 (450 eV) from the best of those, at Γ. Spin–orbit coupling and zero-point motion are left out. Charged cells have Kumagai and Oba's correction, and vertical levels that of Gake et al., both in our own code, with the film's dielectric constants from perturbation theory in r²SCAN, at Γ in one to three of its cells.", "known_error": "In our tests, mostly on vacancies, H and main-group guests in oxides and nitrides, a site's thermodynamic level in HSE06 moved by 0.05 eV in VASP at the same structures (root mean square), by 0.2 in a cell four times as large, and by 0.2 with 60% more starts, which moved a mean of six sites by 0.1. Most hardly moved, and a few by 1 eV or more. Those starts moved HSE06's vertical levels by 0.4 eV, and formation energies in both HSE06 and r²SCAN by 0.2, apart from two sites in Si₃N₄. Where we compared them, HSE06's gaps of such cells lay from about 1.5 eV under measured ones (SiO₂ and AlN) to about 1 over (Nb₂O₅), so whether a level near an edge is in a real film's gap isn't settled.", "check_against_measurements": "In HSE06, eleven vertical levels in amorphous oxides were 0.9 eV from measured absorption, photoemission and detrapping energies (root mean square), which misses our bar of 0.6, though an absorption also has the attraction that these leave out. The error in a change was 1.2 eV, against 2.1 for predicting none. HSE06's thermodynamic levels in two silicate glasses failed against redox potentials in melts: under 80% of pairs were in order, and changes were worse than predicting none. A melt compensates each charge and these cells don't, and the errors follow the defect's charge, by about 1 eV for each unit.", "definitions": "A level is the Fermi level at which two relaxed charges are equal in energy, whatever barrier lies between them. A vertical level keeps the atoms of its first charge, and has no attraction between electron and hole. Each method's edges are its own highest filled and lowest empty levels of the same cell with nothing added. They can be tail states, and they and the film's own traps can lie on the miscoordinated atoms that a fast quench leaves. U is the level at which a charge gains an electron less that at which it loses one. It is given only at sites where every carrier is on or beside the defect, and the spin on the Fe changes in both steps with no bond between anions made or broken, so its mean needn't be the difference of the mean levels. A carrier counts as spread if under about half of it lies in a sphere of 15 atoms' volume. So small a cell can't hold a shallow, hydrogen-like state. A state with no unpaired electron is spin-restricted. Each method has its own state of each charge, which is the lowest that it found, except that one with a spread carrier has to be 0.7 eV lower to count, and one with a carrier trapped elsewhere 0.5 eV. Charges that weren't tried can be lower, as the film itself can trap further carriers. A bond is any contact within 0.45 Å of the covalent radii's sum that no third atom bridges at over 80°. Formation energies have the Fermi level at the method's own valence edge, and exchange atoms with bcc Fe and hcp Hf. They leave out what the glass itself gained, where undoing the defect shows a gain. If the Fe held all the change, its formal valence would be the charge plus 4. An atom's spin or share is that in its Voronoi cell.", "charges_tried": ["+1", "0", "−1", "−2", "−3"], "site": "6 of 6", "place_angstrom": [2.84, 3.65, 4.81], "bonds_of_the_Hf_that_was_there_in_r2scan": "O at 2.03, O at 2.07, O at 2.08, O at 2.11, O at 2.12, O at 2.29 Å", "the_host_cells_atoms_by_number_of_bonds_in_r2scan": {"Hf": {"5": 3, "6": 12, "7": 3}, "O": {"2": 36, "3": 36}, "Si": {"4": 18}}, "structure_before_relaxing_made_from_the_r2scan_host": {"lattice_angstrom": [[11.503, -0.005, 0.246], [-0.005, 11.708, -0.087], [0.246, -0.087, 11.244]], "positions_angstrom": {"Hf1": [4.73, 9.12, 5.4], "Hf2": [11.22, 11.03, 1.56], "Hf3": [3.26, 10.63, 8.06], "Hf4": [6.1, 2.56, 10.02], "Hf5": [11.15, 4.14, 5.41], "Hf6": [0.31, 0.24, 9.45], "Hf7": [7.0, 9.18, 3.42], "Hf8": [7.96, 3.81, 1.02], "Hf9": [5.01, 0.48, 4.88], "Hf10": [8.44, 10.36, 5.98], "Hf11": [10.75, 2.57, 1.66], "Hf12": [3.76, 6.9, 3.51], "Hf13": [0.2, 5.58, 2.58], "Hf14": [6.19, 4.19, 4.73], "Hf15": [1.15, 3.53, 7.86], "Hf16": [9.31, 4.44, 9.1], "Hf17": [8.78, 1.14, 3.91], "O18": [5.08, 11.12, 8.54], "O19": [7.39, 2.62, 5.31], "O20": [8.07, 10.08, 10.47], "O21": [9.92, 3.2, 11.4], "O22": [4.56, 1.51, 2.3], "O23": [4.51, 2.45, 4.93], "O24": [8.38, 10.76, 4.04], "O25": [1.13, 10.72, 4.95], "O26": [1.14, 11.14, 7.56], "O27": [5.47, 7.88, 3.83], "O28": [8.85, 7.53, 6.06], "O29": [4.18, 7.17, 1.52], "O30": [2.45, 2.82, 10.64], "O31": [10.13, 10.99, 9.15], "O32": [10.37, 10.15, 6.42], "O33": [10.85, 6.95, 7.58], "O34": [1.98, 6.53, 2.33], "O35": [0.61, 4.25, 0.92], "O36": [5.68, 4.45, 6.58], "O37": [0.27, 2.0, 8.65], "O38": [9.81, 2.66, 5.28], "O39": [4.0, 8.75, 7.37], "O40": [4.64, 1.43, 10.72], "O41": [2.02, 6.72, 7.61], "O42": [6.63, 2.12, 0.71], "O43": [2.31, 2.56, 3.18], "O44": [0.53, 8.11, 9.31], "O45": [8.84, 2.58, 2.45], "O46": [6.76, 9.24, 5.72], "O47": [8.51, 5.93, 8.13], "O48": [2.34, 0.88, 1.07], "O49": [6.34, 3.58, 2.67], "O50": [1.36, 5.11, 4.4], "O51": [9.48, 10.23, 1.32], "O52": [10.56, 0.79, 2.93], "O53": [6.78, 1.02, 3.3], "O54": [6.97, 9.44, 1.51], "O55": [10.72, 6.71, 1.57], "O56": [3.85, 10.98, 6.02], "O57": [3.78, 7.14, 5.62], "O58": [7.65, 5.52, 4.67], "O59": [10.01, 5.72, 10.44], "O60": [7.64, 3.94, 10.27], "O61": [2.98, 5.41, 11.24], "O62": [4.44, 6.16, 8.07], "O63": [8.8, 0.68, 6.1], "O64": [1.87, 8.01, 0.22], "O65": [6.29, 0.24, 6.39], "O66": [1.07, 8.8, 6.71], "O67": [2.98, 0.01, 3.55], "O68": [2.47, 0.39, 9.62], "O69": [3.12, 4.03, 7.05], "O70": [11.27, 0.98, 0.4], "O71": [0.74, 10.19, 10.8], "O72": [3.01, 9.03, 3.99], "O73": [6.84, 1.36, 8.74], "O74": [4.89, 3.74, 9.03], "O75": [7.73, 10.74, 7.99], "O76": [4.26, 5.01, 4.05], "O77": [1.16, 2.95, 5.82], "O78": [8.34, 5.67, 1.42], "O79": [8.46, 7.83, 3.58], "O80": [10.28, 5.95, 4.47], "O81": [1.17, 4.69, 9.47], "O82": [10.96, 4.36, 7.49], "O83": [5.42, 10.47, 3.91], "O84": [8.8, 7.98, 0.19], "O85": [8.98, 8.61, 8.41], "O86": [11.08, 3.72, 3.33], "O87": [8.7, 2.96, 7.78], "O88": [1.09, 10.15, 2.43], "O89": [2.82, 9.36, 9.46], "Si90": [2.98, 1.28, 2.51], "Si91": [8.6, 2.3, 6.36], "Si92": [3.53, 7.18, 7.22], "Si93": [1.56, 8.88, 10.3], "Si94": [0.46, 10.25, 6.33], "Si95": [6.07, 2.03, 2.23], "Si96": [6.41, 0.03, 7.99], "Si97": [2.75, 6.85, 0.89], "Si98": [9.26, 7.24, 7.6], "Si99": [3.07, 1.34, 10.81], "Si100": [0.71, 7.64, 7.78], "Si101": [1.84, 4.31, 10.87], "Si102": [9.43, 6.55, 0.59], "Si103": [4.55, 4.57, 7.71], "Si104": [8.79, 6.67, 4.64], "Si105": [8.82, 10.08, 9.07], "Si106": [8.27, 9.43, 0.6], "Si107": [2.06, 10.32, 3.7], "Fe108": [2.84, 3.65, 4.81]}}, "gap_in_hse06_ev": 5.85, "gap_in_r2scan_ev": 4.68, "levels": [{"charges": "+1/0", "above_valence_edge_in_hse06_ev": 1.03, "below_conduction_edge_in_hse06_ev": 4.83, "above_valence_edge_in_r2scan_ev": -0.05}, {"charges": "0/−1", "above_valence_edge_in_hse06_ev": 1.74, "below_conduction_edge_in_hse06_ev": 4.11, "above_valence_edge_in_r2scan_ev": 1.58}, {"charges": "−1/−2", "above_valence_edge_in_hse06_ev": 3.5, "below_conduction_edge_in_hse06_ev": 2.35, "above_valence_edge_in_r2scan_ev": 2.96}, {"charges": "−2/−3", "above_valence_edge_in_hse06_ev": 5.47, "below_conduction_edge_in_hse06_ev": 0.39, "above_valence_edge_in_r2scan_ev": 4.37}], "vertical_levels": [{"from_charge": "+1", "to_charge": "0", "above_valence_edge_in_hse06_ev": 4.24, "below_conduction_edge_in_hse06_ev": 1.62}, {"from_charge": "0", "to_charge": "−1", "above_valence_edge_in_hse06_ev": 3.54, "below_conduction_edge_in_hse06_ev": 2.31}, {"from_charge": "−1", "to_charge": "0", "above_valence_edge_in_hse06_ev": 0.18, "below_conduction_edge_in_hse06_ev": 5.67}, {"from_charge": "−1", "to_charge": "−2", "above_valence_edge_in_hse06_ev": 4.84, "below_conduction_edge_in_hse06_ev": 1.01}, {"from_charge": "−2", "to_charge": "−1", "above_valence_edge_in_hse06_ev": 1.75, "below_conduction_edge_in_hse06_ev": 4.1}, {"from_charge": "−2", "to_charge": "−3", "above_valence_edge_in_hse06_ev": 6.97, "below_conduction_edge_in_hse06_ev": -1.11, "notes_on_hse06": ["Here it lies within the conduction band."]}, {"from_charge": "−3", "to_charge": "−2", "above_valence_edge_in_hse06_ev": 3.61, "below_conduction_edge_in_hse06_ev": 2.24}], "u_by_charge_in_hse06_ev": {"−1": 1.75, "−2": 1.97}, "states_in_hse06": [{"charge": "+1", "unpaired_electrons": 5, "carriers": "on or beside the defect", "lowest_of_the_charges_tried_at_fermi_levels": "below 1.03 eV", "formation_energy_in_r2scan_ev": 7.24, "correction_included_in_hse06_ev": -0.06, "bonds_of_the_added_Fe": "O at 1.80, O at 1.91, O at 1.93, O at 1.94 Å", "new_bonds_between_anions": ["O50–O76 at 1.44 Å"], "atoms_with_most_spin": [{"atom": "Fe108", "spin": 4.22}, {"atom": "O23", "spin": 0.27, "from_the_added_atom_angstrom": 1.8, "bonds": "Fe at 1.80, Hf at 1.97 Å"}, {"atom": "O43", "spin": 0.15, "from_the_added_atom_angstrom": 1.9, "bonds": "Si at 1.62, Fe at 1.93, Hf at 2.76 Å"}, {"atom": "O50", "spin": 0.13, "from_the_added_atom_angstrom": 1.9, "bonds": "O at 1.44, Fe at 1.94, Hf at 2.16 Å"}], "other_minima": [{"uncorrected_energy_over_this_in_hse06_ev": 0.36, "unpaired_electrons": 3}, {"uncorrected_energy_over_this_in_hse06_ev": 0.44, "unpaired_electrons": 5, "carriers": "some trapped elsewhere in the film"}, {"uncorrected_energy_over_this_in_hse06_ev": 0.91, "unpaired_electrons": 3}, {"uncorrected_energy_over_this_in_hse06_ev": 0.99, "unpaired_electrons": 5}], "unpaired_electrons_tried_in_either_method": [1, 3, 5], "starts": {"HSE06": 6, "r²SCAN": 24}, "largest_force_ev_per_angstrom": 0.021, "relaxed_positions_of_atoms_that_moved_over_0.15_angstrom": {"Hf2": [11.18, 10.87, 1.53], "Hf3": [3.36, 10.6, 8.22], "Hf4": [6.34, 2.59, 10.05], "Hf5": [10.79, 4.29, 5.42], "Hf7": [6.88, 9.31, 3.39], "Hf8": [8.23, 3.71, 1.09], "Hf9": [4.95, 0.53, 5.15], "Hf11": [10.97, 2.46, 1.85], "Hf12": [3.64, 7.02, 3.5], "Hf13": [-0.24, 5.8, 2.26], "Hf14": [6.34, 4.42, 4.71], "Hf16": [9.16, 4.58, 8.88], "O18": [5.21, 10.94, 8.7], "O19": [7.19, 2.72, 5.33], "O21": [10.1, 2.91, 11.57], "O22": [4.51, 1.84, 2.36], "O23": [3.89, 2.18, 5.0], "O25": [1.25, 10.84, 5.0], "O26": [1.21, 10.96, 7.67], "O28": [9.0, 7.88, 6.03], "O29": [3.92, 7.2, 1.54], "O30": [2.23, 2.75, 10.88], "O31": [10.12, 11.17, 9.22], "O32": [10.45, 10.36, 6.42], "O34": [1.65, 6.53, 2.38], "O35": [0.4, 4.37, 0.92], "O36": [5.24, 4.48, 6.27], "O37": [0.44, 1.94, 8.46], "O38": [9.66, 2.69, 5.38], "O39": [3.88, 8.67, 7.39], "O40": [4.64, 1.8, 10.6], "O41": [1.99, 6.59, 7.37], "O42": [6.72, 2.2, 0.8], "O43": [1.92, 2.26, 2.86], "O44": [0.69, 8.11, 9.12], "O45": [9.04, 2.62, 2.64], "O47": [8.41, 6.13, 7.94], "O48": [2.68, 0.64, 0.92], "O49": [6.53, 3.65, 2.77], "O50": [3.23, 4.97, 4.06], "O51": [9.46, 10.02, 1.24], "O52": [10.52, 0.64, 2.94], "O54": [6.86, 9.6, 1.49], "O55": [10.8, 7.15, 1.15], "O56": [3.88, 10.94, 6.16], "O57": [3.94, 7.1, 5.6], "O58": [7.86, 5.65, 4.94], "O59": [9.89, 5.77, 10.29], "O60": [7.85, 3.96, 10.4], "O61": [2.83, 5.35, 11.3], "O63": [8.59, 0.68, 6.02], "O64": [1.72, 7.95, 0.2], "O65": [6.12, 0.6, 6.74], "O66": [0.98, 8.73, 6.48], "O67": [3.07, -0.09, 3.43], "O69": [3.11, 3.72, 7.68], "O70": [11.43, 0.88, 0.51], "O73": [7.09, 1.06, 9.18], "O74": [5.51, 3.81, 8.79], "O76": [4.59, 5.12, 3.62], "O77": [1.12, 3.7, 5.62], "O78": [9.06, 5.5, 1.62], "O80": [10.34, 6.2, 4.44], "O81": [1.02, 4.63, 9.5], "O82": [10.71, 4.3, 7.51], "O83": [5.41, 10.58, 4.07], "O84": [8.35, 7.79, 0.28], "O85": [9.24, 8.72, 8.46], "O86": [11.2, 3.95, 3.48], "O87": [8.37, 3.0, 7.78], "O89": [2.94, 9.38, 9.64], "Si90": [3.03, 1.17, 2.39], "Si91": [8.37, 2.28, 6.37], "Si96": [6.47, 0.0, 8.19], "Si97": [2.51, 6.8, 0.94], "Si98": [9.33, 7.39, 7.57], "Si100": [0.75, 7.6, 7.61], "Si101": [1.69, 4.27, 10.9], "Si102": [9.45, 6.63, 0.44], "Si104": [8.84, 6.91, 4.67], "Si106": [8.14, 9.37, 0.56], "Fe108": [2.52, 3.21, 4.43]}}, {"charge": "0", "unpaired_electrons": 4, "carriers": "on or beside the defect", "lowest_of_the_charges_tried_at_fermi_levels": "above 1.03 eV and below 1.74 eV", "formation_energy_in_r2scan_ev": 7.19, "bonds_of_the_added_Fe": "O at 1.79, O at 1.82, O at 1.82, O at 1.85, O at 2.03 Å", "atoms_with_most_spin": [{"atom": "Fe108", "spin": 3.47}, {"atom": "O69", "spin": 0.13, "from_the_added_atom_angstrom": 2.0, "bonds": "Si at 1.65, Fe at 2.03, Hf at 2.15 Å"}, {"atom": "O23", "spin": 0.13, "from_the_added_atom_angstrom": 1.8, "bonds": "Fe at 1.82, Hf at 2.08, Hf at 2.32 Å"}], "other_minima": [{"uncorrected_energy_over_this_in_hse06_ev": 1.85, "unpaired_electrons": 4}], "unpaired_electrons_tried_in_either_method": [0, 2, 4], "starts": {"HSE06": 2, "r²SCAN": 24}, "largest_force_ev_per_angstrom": 0.017, "relaxed_positions_of_atoms_that_moved_over_0.15_angstrom": {"Hf1": [4.56, 9.12, 5.35], "Hf5": [12.16, 3.25, 4.74], "Hf7": [6.76, 9.19, 3.39], "Hf8": [7.92, 3.87, 1.16], "Hf12": [3.6, 6.55, 3.67], "Hf13": [-0.27, 5.84, 2.3], "Hf14": [6.62, 4.21, 4.96], "Hf15": [1.52, 3.41, 7.55], "Hf16": [9.13, 4.33, 9.25], "O19": [8.06, 2.78, 5.25], "O21": [9.7, 3.07, 11.29], "O22": [4.22, 2.02, 2.51], "O23": [4.96, 2.59, 5.08], "O24": [8.21, 10.84, 3.98], "O26": [1.17, 10.85, 7.64], "O27": [5.26, 7.86, 3.81], "O28": [8.98, 7.62, 6.17], "O29": [3.99, 6.75, 1.71], "O30": [2.42, 2.76, 10.86], "O33": [10.89, 6.71, 7.79], "O34": [1.67, 6.46, 2.4], "O35": [0.28, 4.28, 0.64], "O36": [6.12, 4.42, 6.86], "O37": [0.53, 1.85, 8.26], "O38": [10.49, 2.2, 5.25], "O41": [2.13, 6.67, 7.77], "O42": [6.39, 2.35, 0.87], "O43": [1.5, 2.16, 2.85], "O48": [2.53, 0.63, 1.0], "O49": [6.42, 3.77, 2.83], "O50": [2.3, 4.73, 4.27], "O51": [9.48, 10.02, 1.18], "O52": [10.36, 0.75, 2.74], "O53": [6.58, 1.2, 3.37], "O55": [10.85, 7.14, 1.1], "O57": [3.63, 7.14, 5.66], "O58": [7.87, 5.68, 4.71], "O60": [7.52, 4.06, 10.39], "O61": [2.7, 5.42, 11.21], "O62": [4.68, 6.28, 8.02], "O64": [1.97, 8.08, 0.34], "O66": [0.92, 8.58, 6.63], "O69": [3.48, 4.15, 7.08], "O74": [4.97, 3.87, 9.19], "O76": [4.71, 5.01, 4.42], "O77": [2.32, 2.49, 5.57], "O78": [8.95, 5.56, 1.56], "O79": [8.37, 8.11, 3.74], "O80": [10.38, 6.5, 4.17], "O81": [1.23, 4.41, 9.24], "O82": [11.87, 4.16, 6.51], "O84": [8.43, 7.81, 0.17], "O85": [9.1, 8.54, 8.53], "O86": [11.05, 3.93, 3.2], "O87": [9.31, 2.95, 7.72], "O88": [0.98, 10.29, 2.48], "O89": [2.97, 9.36, 9.57], "Si90": [2.76, 1.26, 2.47], "Si91": [9.24, 2.22, 6.3], "Si94": [0.43, 10.1, 6.37], "Si95": [5.84, 2.29, 2.41], "Si97": [2.55, 6.74, 1.0], "Si101": [1.7, 4.22, 10.76], "Si102": [9.5, 6.64, 0.41], "Si103": [4.86, 4.67, 7.81], "Si104": [8.9, 6.92, 4.67], "Fe108": [3.55, 3.74, 5.09]}}, {"charge": "−1", "unpaired_electrons": 5, "carriers": "on or beside the defect", "lowest_of_the_charges_tried_at_fermi_levels": "above 1.74 eV and below 3.50 eV", "formation_energy_in_r2scan_ev": 8.77, "correction_included_in_hse06_ev": 0.3, "bonds_of_the_added_Fe": "O at 1.94, O at 1.97, O at 1.98, O at 2.00, O at 2.04 Å", "atoms_with_most_spin": [{"atom": "Fe108", "spin": 4.25}, {"atom": "O50", "spin": 0.16, "from_the_added_atom_angstrom": 2.0, "bonds": "Fe at 1.98, Hf at 2.04, Hf at 2.27 Å"}, {"atom": "O23", "spin": 0.15, "from_the_added_atom_angstrom": 1.9, "bonds": "Fe at 1.94, Hf at 2.05, Hf at 2.30 Å"}, {"atom": "O77", "spin": 0.14, "from_the_added_atom_angstrom": 2.0, "bonds": "Fe at 2.04, Hf at 2.06, Hf at 2.14 Å"}], "unpaired_electrons_tried_in_either_method": [1, 3, 5], "starts": {"HSE06": 1, "r²SCAN": 27}, "largest_force_ev_per_angstrom": 0.013, "relaxed_positions_of_atoms_that_moved_over_0.15_angstrom": {"Hf4": [5.92, 2.53, 10.03], "Hf5": [11.97, 2.92, 4.79], "Hf8": [7.7, 3.89, 1.09], "Hf10": [8.41, 10.49, 6.04], "Hf11": [10.58, 2.59, 1.44], "Hf13": [0.15, 5.54, 2.74], "Hf14": [6.37, 4.24, 4.83], "Hf15": [1.35, 3.32, 7.5], "Hf16": [9.07, 4.34, 9.35], "Hf17": [8.63, 1.27, 3.8], "O19": [7.77, 2.69, 5.27], "O21": [9.56, 3.14, 11.23], "O22": [4.08, 2.01, 2.35], "O23": [4.78, 2.58, 4.91], "O24": [8.25, 10.98, 4.11], "O26": [1.12, 10.85, 7.58], "O28": [8.93, 7.37, 6.2], "O29": [4.12, 7.0, 1.49], "O30": [2.62, 2.74, 10.88], "O33": [10.83, 6.63, 7.86], "O35": [0.41, 4.08, 0.7], "O36": [5.91, 4.46, 6.72], "O37": [0.3, 1.84, 8.31], "O38": [10.1, 2.07, 5.19], "O40": [4.63, 1.19, 10.6], "O42": [6.24, 2.32, 0.79], "O43": [1.4, 1.9, 2.92], "O45": [8.65, 2.62, 2.33], "O47": [8.39, 5.92, 8.36], "O48": [2.41, 0.54, 0.95], "O49": [6.25, 3.74, 2.73], "O50": [1.68, 4.5, 4.07], "O52": [10.33, 0.83, 2.71], "O53": [6.45, 1.18, 3.29], "O54": [7.07, 9.34, 1.55], "O55": [10.85, 6.57, 1.51], "O58": [7.79, 5.58, 4.61], "O60": [7.34, 4.03, 10.33], "O61": [2.73, 5.39, 11.26], "O63": [8.71, 0.69, 6.6], "O66": [0.77, 8.54, 6.59], "O69": [3.27, 4.23, 6.92], "O75": [7.62, 10.63, 8.07], "O76": [4.5, 5.11, 4.19], "O77": [2.03, 2.32, 5.73], "O79": [8.5, 8.02, 3.78], "O80": [10.41, 6.25, 4.31], "O81": [1.32, 4.31, 9.27], "O82": [11.58, 3.95, 6.52], "O84": [8.94, 7.91, 0.19], "O86": [10.87, 3.7, 3.18], "O87": [9.11, 3.15, 7.69], "Si90": [2.7, 1.15, 2.43], "Si91": [8.94, 2.27, 6.38], "Si94": [0.41, 10.08, 6.3], "Si95": [5.69, 2.25, 2.33], "Si97": [2.62, 6.8, 0.95], "Si98": [9.26, 7.1, 7.74], "Si100": [0.66, 7.49, 7.81], "Si101": [1.79, 4.15, 10.78], "Si102": [9.56, 6.47, 0.57], "Si104": [8.92, 6.75, 4.68], "Fe108": [3.26, 3.78, 5.0]}}, {"charge": "−2", "unpaired_electrons": 4, "carriers": "on or beside the defect", "lowest_of_the_charges_tried_at_fermi_levels": "above 3.50 eV and below 5.47 eV", "formation_energy_in_r2scan_ev": 11.73, "correction_included_in_hse06_ev": 0.95, "bonds_of_the_added_Fe": "O at 1.99, O at 2.03, O at 2.07, O at 2.20 Å", "atoms_with_most_spin": [{"atom": "Fe108", "spin": 3.72}], "other_minima": [{"uncorrected_energy_over_this_in_hse06_ev": 0.09, "unpaired_electrons": 4}], "unpaired_electrons_tried_in_either_method": [0, 2, 4], "starts": {"HSE06": 2, "r²SCAN": 25}, "largest_force_ev_per_angstrom": 0.044, "relaxed_positions_of_atoms_that_moved_over_0.15_angstrom": {"Hf4": [6.34, 2.6, 10.01], "Hf5": [11.3, 4.18, 5.5], "Hf8": [8.17, 3.68, 1.12], "Hf11": [11.01, 2.44, 1.98], "Hf15": [1.27, 3.47, 7.97], "Hf16": [9.49, 4.48, 9.05], "Hf17": [8.6, 1.12, 3.95], "O21": [10.21, 3.13, 11.73], "O22": [4.25, 1.94, 2.23], "O30": [2.46, 2.71, 10.86], "O35": [0.73, 4.3, 1.11], "O36": [5.57, 4.4, 6.68], "O38": [9.97, 2.64, 5.41], "O40": [4.73, 1.55, 10.38], "O43": [1.47, 1.91, 2.43], "O44": [0.63, 8.14, 9.2], "O45": [8.88, 2.53, 2.62], "O48": [2.79, 0.44, 0.76], "O50": [1.34, 5.27, 4.39], "O52": [10.4, 0.61, 3.0], "O53": [6.52, 1.09, 3.29], "O58": [7.57, 5.55, 4.8], "O60": [8.04, 3.72, 10.33], "O66": [1.03, 8.75, 6.56], "O68": [2.5, 0.47, 9.44], "O69": [3.26, 3.82, 7.86], "O70": [11.32, 0.85, 0.47], "O74": [5.42, 4.14, 9.31], "O77": [1.39, 3.15, 5.91], "O81": [1.08, 4.53, 9.65], "O84": [8.68, 7.88, 0.19], "O86": [11.06, 3.81, 3.47], "Si90": [2.82, 1.13, 2.23], "Si95": [5.86, 2.2, 2.27], "Si99": [3.21, 1.28, 10.67], "Si101": [1.86, 4.22, 11.0], "Si103": [4.66, 4.61, 7.98], "Fe108": [2.93, 3.81, 4.84]}}, {"charge": "−3", "unpaired_electrons": 3, "carriers": "on or beside the defect", "lowest_of_the_charges_tried_at_fermi_levels": "above 5.47 eV", "formation_energy_in_r2scan_ev": 16.1, "correction_included_in_hse06_ev": 1.89, "bonds_of_the_added_Fe": "O at 1.84, O at 1.88 Å", "atoms_with_most_spin": [{"atom": "Fe108", "spin": 3.13}, {"atom": "Hf9", "spin": -0.12, "from_the_added_atom_angstrom": 3.0, "bonds": "O at 1.99, O at 1.99, O at 2.00, O at 2.08, O at 2.42, O at 2.47 Å"}], "other_minima": [{"uncorrected_energy_over_this_in_hse06_ev": 0.68, "unpaired_electrons": 5, "carriers": "some trapped elsewhere in the film"}], "unpaired_electrons_tried_in_either_method": [1, 3, 5], "starts": {"HSE06": 2, "r²SCAN": 28}, "largest_force_ev_per_angstrom": 0.029, "relaxed_positions_of_atoms_that_moved_over_0.15_angstrom": {"Hf4": [6.39, 2.56, 10.02], "Hf5": [11.35, 4.31, 5.54], "Hf7": [6.84, 9.23, 3.36], "Hf8": [8.19, 3.67, 1.14], "Hf9": [4.84, 0.52, 4.93], "Hf11": [11.04, 2.47, 2.04], "Hf13": [0.16, 5.69, 2.68], "Hf15": [1.24, 3.49, 8.05], "Hf16": [9.41, 4.52, 9.0], "Hf17": [8.55, 1.13, 3.95], "O19": [7.57, 2.68, 5.23], "O21": [10.23, 3.12, 11.77], "O22": [4.28, 1.92, 2.21], "O23": [4.81, 2.5, 4.78], "O28": [8.82, 7.74, 6.05], "O30": [2.45, 2.7, 10.86], "O35": [0.74, 4.31, 1.14], "O36": [5.5, 4.36, 6.61], "O38": [10.06, 2.7, 5.53], "O40": [4.73, 1.57, 10.36], "O43": [1.49, 1.88, 2.43], "O44": [0.57, 8.13, 9.15], "O45": [8.95, 2.59, 2.68], "O48": [2.82, 0.42, 0.74], "O50": [1.08, 5.67, 4.49], "O52": [10.38, 0.6, 3.0], "O53": [6.56, 1.05, 3.24], "O58": [7.46, 5.71, 4.84], "O60": [8.04, 3.72, 10.35], "O61": [3.08, 5.3, 11.26], "O64": [1.85, 7.86, 0.07], "O65": [6.18, 0.34, 6.41], "O66": [1.09, 8.78, 6.56], "O67": [3.04, -0.03, 3.41], "O68": [2.51, 0.45, 9.45], "O69": [3.26, 3.76, 7.87], "O70": [11.34, 0.85, 0.49], "O73": [7.0, 1.21, 8.79], "O74": [5.49, 4.08, 9.24], "O76": [4.51, 5.13, 3.87], "O77": [1.38, 3.24, 5.99], "O79": [8.34, 7.93, 3.6], "O80": [10.06, 5.99, 4.47], "O81": [1.12, 4.58, 9.7], "O82": [11.03, 4.39, 7.68], "O84": [8.62, 7.88, 0.19], "O86": [11.18, 3.82, 3.54], "Si90": [2.85, 1.11, 2.22], "Si95": [5.88, 2.17, 2.26], "Si99": [3.22, 1.28, 10.67], "Si100": [0.74, 7.63, 7.63], "Si101": [1.88, 4.22, 11.05], "Si103": [4.66, 4.56, 7.95], "Si104": [8.65, 6.76, 4.66], "Fe108": [3.14, 2.89, 5.45]}}]}